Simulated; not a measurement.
{"material": "P6₃/mmc Co(0001) on P6₃/mmc CuS(0001)", "family": "joints between two conductors", "design": {"substrate": "CuS", "film": "Co", "fit": 1}, "method": "One abrupt interface between two stoichiometric slabs in vacuum, at 0 K, with the film strained to the substrate. Indices are on the axes of each space group's standard setting. Each crystal was relaxed beforehand in r²SCAN+rVV10 in VASP. The learned potential PET-MAD ranked its faces and endings, and with D3 chose the arrangement, and but for magnetic metals and some other magnets set the film's thinning and inner displacements and each slab's far face, which DFT holds as they are. r²SCAN+rVV10 in our DFT code (PAW, 480 eV, dipole correction) relaxed up to 6 Å on each side of the interface, and the same atoms of each slab alone, for up to three pairs of endings. The values are those of the pair with the highest work of separation less the cost of its two cuts, which is the potential's less what the bare slabs gain in DFT.", "check_against_measurements": {"summary": "The works were compared with published values for 30 pairs. The 6 pairs of solid elements, whose values rest on estimated surface energies, were 0.27 J/m² off (root mean square), but the 24 of a metal on a carbide, nitride or boride, mostly measured as liquid drops and then raised by 28% (the median by which the solid metals' calculated surface energies exceed their liquids' measured surface tensions), were 1.3 J/m² too high on average, and their differences hardly beat predicting none (1.15 against 1.26 J/m²). The work functions of 41 faces, nearly all of elements, were 0.31 eV off, and 0.11 eV too low on average. Works between other compounds, and the distance, are unchecked. About a fifth of the library was added after this comparison: most of its magnets, ordered alloys and semimetals, every crystal of over 24 atoms, and those with Pr, Nd or a noble gas.", "properties": {"work of separation": {"bar": "missed, with an error in a change of 1.18 J/m², against a bar of 0.45 and 1.44 for predicting no change", "least_change_taken_as_resolved": "1.45 J/m²"}, "contact potential": {"bar": "missed, with an error in a change of 0.41 eV, against a bar of 0.30 and 0.82 for predicting no change", "least_change_taken_as_resolved": "0.45 eV"}}}, "warnings": ["Nothing tests how far the two crystals would react in time, or whether this interface could be grown. Other faces, endings or oxygen contents can give very different values."], "caution": "Some of these results are doubtful; see the notes after them.", "substrate": {"formula": "CuS", "space_group": "P6_3/mmc", "lattice_lengths_A": [3.755, 3.755, 16.253], "face": "(0001)", "cells_in_the_ending": 1, "outer_planes_before_relaxing": "Cu, S at 0.7 Å, S at 2.8 Å", "on_the_relaxed_bare_face": "each element's outermost atom lies at a depth of 0.0 Å for Cu and 0.2 Å for S", "bare_work_function_eV": 3.75}, "film": {"formula": "Co", "space_group": "P6_3/mmc", "lattice_lengths_A": [2.466, 2.466, 4.003], "face": "(0001)", "cells_in_the_ending": 1, "outer_planes_before_relaxing": "Co, Co at 2.0 Å", "note": "The lattice lengths are the unstrained crystal's, and the bare levels the strained film's.", "bare_work_function_eV": 5.09}, "fit": "7 cells of Co(0001) on 3 of CuS(0001), with [5-4-10] along [1-100], in 36.6 Å² and 78 atoms; the film is strained by −0.3% and −0.3% in the plane and +0.4% along its normal", "values": {"work_of_separation_J_per_m2": 3.13, "shortest_distance_across_A": 2.11, "contact_potential_eV": 1.34}, "standard_errors": {}, "definitions": {"work_of_separation_J_per_m2": "The energy to part the interface into two relaxed slabs, with the film still strained.", "shortest_distance_across_A": "The shortest distance between an atom of the substrate and one of the film.", "contact_potential_eV": "The film's work function less the substrate's, on the bare faces that join."}, "search": ["the learned potential PET-MAD, with D3's dispersion, relaxed 32 placings of 2 pairs of endings, and has a work of separation of 3.73 J/m² for this one", "CuS ends, before relaxing and in one cell of its face, in Cu, S at 0.7 Å, S at 2.8 Å", "Co ends, before relaxing and in one cell of its face, in Co, Co at 2.0 Å", "the potential has no spin, and was given Ni in place of Co", "in the search, ferromagnetic Co kept its bulk's structure throughout"], "other_endings": ["in the same DFT with CuS ending in CuS, Cu at 2.3 Å, which ranks 1.16 J/m² behind: contact potential −0.54 eV and work of separation 1.96 J/m², with a bare work function of 5.64 eV for CuS and Co–S nearest across (its joined cell's furthest atom, of Cu, moved 0.97 Å)"], "bonding": "shortest distance across 2.11 Å (Co–S, the film's atom first); contacts within 1.17 times their covalent radii and 0.7 Å of both atoms' shortest: Co–S 19.1 per nm² at 2.11–2.31 Å, Co–Cu 16.4 per nm² at 2.68–2.98 Å", "structure": {"cell_A": [[0.0, 6.504, 0.0], [-5.632, -3.252, 0.0], [0.0, 0.0, 40.32]], "symbols": "Cu S Cu S S Cu Cu S Cu S S Cu Cu S Cu S S Cu Cu S Cu S S Cu Cu S Cu S S Cu Cu S Cu S S Cu Co Co Co Co Co Co Co Co Co Co Co Co Co Co Co Co Co Co Co Co Co Co Co Co Co Co Co Co Co Co Co Co Co Co Co Co Co Co Co Co Co Co", "substrate_atoms": 36, "positions_from_the_learned_potential_A": [[-3.76, 2.16, 7.22], [-1.88, 1.08, 7.24], [-1.87, 1.08, 9.51], [-3.75, -0.0, 10.25], [-3.76, 0.0, 12.35], [-3.76, 2.17, 13.04], [-1.88, 1.08, 15.37], [-3.76, 2.17, 15.37], [-3.73, 2.15, 17.74], [-3.75, -0.01, 18.36], [-3.73, 2.14, 21.42], [-1.86, 3.22, 20.6], [-0.01, 2.16, 7.22], [-3.76, 4.33, 7.24], [-3.75, 4.33, 9.51], [-5.63, 3.25, 10.25], [0.0, 0.0, 12.35], [0.0, 2.17, 13.04], [-3.76, -2.17, 15.37], [0.0, 2.17, 15.37], [-5.61, -1.11, 17.73], [-5.6, 3.24, 18.37], [-5.61, -1.11, 21.39], [-3.75, -0.0, 20.58], [-1.88, 5.42, 7.22], [-0.01, 4.33, 7.24], [-5.63, 1.08, 9.51], [-1.88, 3.25, 10.25], [-1.88, 3.25, 12.35], [-1.88, 5.42, 13.04], [0.0, 4.34, 15.37], [-1.88, 5.42, 15.37], [-1.86, 5.39, 17.74], [-1.85, 3.21, 18.38], [-1.86, 5.41, 21.02], [-5.58, 3.23, 20.58], [-3.73, 2.14, 33.1], [-2.66, 3.07, 31.09], [-3.73, 2.14, 29.08], [-2.66, 3.07, 27.07], [-3.73, 2.14, 25.06], [-2.66, 3.07, 23.06], [-1.32, 2.6, 33.1], [-0.24, 3.53, 31.09], [-1.32, 2.6, 29.08], [-0.24, 3.53, 27.07], [-1.32, 2.6, 25.06], [-0.24, 3.53, 23.06], [-2.12, 0.28, 33.1], [-1.05, 1.21, 31.09], [-2.12, 0.28, 29.08], [-1.05, 1.21, 27.07], [-2.12, 0.28, 25.06], [-1.05, 1.21, 23.06], [-4.54, -0.18, 33.1], [-3.46, 0.75, 31.09], [-4.54, -0.18, 29.08], [-3.46, 0.75, 27.07], [-4.54, -0.18, 25.06], [-3.46, 0.75, 23.06], [-5.34, -2.51, 33.1], [-4.27, -1.58, 31.09], [-5.34, -2.51, 29.08], [-4.27, -1.58, 27.07], [-5.34, -2.51, 25.06], [-4.27, -1.58, 23.06], [-0.51, 4.93, 33.1], [-5.07, 2.6, 31.09], [-0.51, 4.93, 29.08], [-5.07, 2.6, 27.07], [-0.51, 4.93, 25.06], [-5.07, 2.6, 23.06], [-2.93, 4.46, 33.1], [-1.85, 5.39, 31.09], [-2.93, 4.46, 29.08], [-1.85, 5.39, 27.07], [-2.93, 4.46, 25.06], [-1.85, 5.39, 23.06]], "relaxed_positions_A": [[-3.76, 2.16, 7.22], [-1.88, 1.08, 7.24], [-1.87, 1.08, 9.51], [-3.75, -0.0, 10.25], [-3.76, 0.0, 12.35], [-3.76, 2.17, 13.04], [-1.88, 1.08, 15.37], [-3.76, 2.17, 15.37], [-3.73, 2.15, 17.74], [-3.74, -0.02, 18.37], [-3.73, 2.15, 21.33], [-1.85, 3.25, 20.59], [-0.01, 2.16, 7.22], [-3.76, 4.33, 7.24], [-3.75, 4.33, 9.51], [-5.63, 3.25, 10.25], [0.0, 0.0, 12.35], [0.0, 2.17, 13.04], [-3.76, -2.17, 15.37], [0.0, 2.17, 15.37], [-5.62, -1.1, 17.74], [-5.61, 3.24, 18.37], [-5.61, -1.11, 21.28], [-3.73, -0.02, 20.58], [-1.88, 5.42, 7.22], [-0.01, 4.33, 7.24], [-5.63, 1.08, 9.51], [-1.88, 3.25, 10.25], [-1.88, 3.25, 12.35], [-1.88, 5.42, 13.04], [0.0, 4.34, 15.37], [-1.88, 5.42, 15.37], [-1.86, 5.4, 17.74], [-1.85, 3.23, 18.38], [-1.85, 5.41, 21.11], [-5.61, 3.23, 20.58], [-3.73, 2.14, 33.13], [-2.66, 3.07, 31.12], [-3.73, 2.14, 29.11], [-2.66, 3.06, 27.14], [-3.73, 2.14, 25.07], [-2.67, 3.09, 23.14], [-1.32, 2.6, 33.13], [-0.25, 3.53, 31.12], [-1.32, 2.6, 29.11], [-0.25, 3.53, 27.14], [-1.31, 2.6, 25.06], [-0.28, 3.52, 23.1], [-2.12, 0.28, 33.13], [-1.05, 1.21, 31.12], [-2.12, 0.28, 29.11], [-1.05, 1.21, 27.14], [-2.11, 0.29, 25.11], [-1.01, 1.18, 23.1], [-4.54, -0.18, 33.13], [-3.46, 0.75, 31.12], [-4.54, -0.18, 29.11], [-3.47, 0.75, 27.14], [-4.53, -0.18, 25.06], [-3.44, 0.74, 23.13], [-5.34, -2.51, 33.13], [-4.27, -1.58, 31.12], [-5.34, -2.51, 29.11], [-4.27, -1.57, 27.14], [-5.34, -2.5, 25.06], [-4.26, -1.53, 23.1], [-0.51, 4.93, 33.13], [-5.07, 2.6, 31.12], [-0.51, 4.93, 29.11], [-5.07, 2.61, 27.14], [-0.5, 4.92, 25.11], [-5.09, 2.58, 23.14], [-2.93, 4.46, 33.13], [-1.85, 5.39, 31.12], [-2.93, 4.46, 29.11], [-1.86, 5.39, 27.15], [-2.94, 4.46, 25.11], [-1.85, 5.39, 23.22]], "largest_force_eV_per_A": 0.049}, "notes_on_the_results": {"warnings": ["The joined cell has rearranged, moving an atom of S in CuS by 2.3 Å, and another search could end elsewhere."]}, "run_times": ["structure search with the learned potential PET-MAD and D3 (78 atoms): 162 s on 16 vCPUs (AMD EPYC).", "r²SCAN+rVV10 relaxation of a slab in our DFT code, 5 runs (36 to 78 atoms): 59 to 1,703 s each on 16 vCPUs (AMD EPYC, Intel Xeon).", "r²SCAN+rVV10 single point of a slab in our DFT code, 5 runs (36 to 78 atoms): 63 to 1,665 s each on 16 vCPUs (Intel Xeon)."]}